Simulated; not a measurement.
{"formula": "KZnNpO5", "space_group": "C2/c", "property": "spin–orbit splittings at the band edges", "method": {"name": "r²SCAN with spin–orbit coupling", "program": "dft", "known_error": "In our tests on 11 semiconductors with no atom heavier than tellurium, r²SCAN's split-off energies were typically 5% under the measured ones (in Carrier and Wei, arXiv:cond-mat/0403409), while its gaps are usually too narrow, and its spin splittings have had only one test against measurement (Sakano et al., arXiv:1205.3005)."}, "notes": ["The bands, and so the gap, were made self-consistent with spin–orbit coupling, with no atom moved.", "The crystal has an inversion, which with time reversal keeps every level twofold, so no band's spins are split.", "Coordinates of k are in the reciprocal axes of the conventional cell.", "The remaining notes are on the crystal's structure and ground state.", "Where empty 5f levels set the gap, that in r²SCAN can be far narrower than a hybrid functional's, and we haven't tested it against measurement.", "With spin–orbit coupling a gap in r²SCAN is usually too narrow, so it needn't be nearer the real one than the gap without."], "values": {"r²SCAN_gap_without_the_coupling_eV": 1.14, "r²SCAN_gap_with_the_coupling_eV": 0.8, "valence_top_at": "Γ", "conduction_bottom_at": "Γ", "valence_spin_splitting_meV": 0, "valence_spin_splitting_coefficient_α_eV_Å": 0, "conduction_spin_splitting_meV": 0, "conduction_spin_splitting_coefficient_α_eV_Å": 0}, "structure": {"cell": {"a": 7.331, "b": 9.587, "c": 8.046, "beta": 116.42}, "sites": [["K", "4e", 0, 0.3315, 0.25], ["Zn", "4e", 0, 0.6929, 0.25], ["Np", "4a", 0, 0, 0], ["O", "4e", 0, 0.0614, 0.25], ["O", "8f", 0.0861, 0.1902, 0.5995], ["O", "8f", 0.2165, 0.4368, 0.9017]], "relaxed_in": "r²SCAN", "starting_structure": "a calculated one from the Alexandria database"}, "ground_state": {"method": "r²SCAN", "program": "dft", "energy_above_hull_meV_per_atom": 101, "magnetic_order": "none"}, "notes_on_the_results": {"notes": ["Without the coupling, the valence edge at the zone-boundary point k = (0, 1, 0) has three levels within 611 meV. With it, the second pair of levels there lies 293 meV lower than the first, and the third 858 meV lower. The closest fit to one threefold level has a split-off energy of 548 meV. That doesn't count as a value, since levels so far apart may be unrelated, and fit by chance.", "Without the coupling, the conduction edge isn't a threefold level that lies clear of the other bands, so it gets no split-off energy."]}, "run_times": {"this_property": ["r²SCAN+SOC single point with band energies (16 atoms, 45 k-points, with a search for the band edges over many further k-points): 5.3 min on 16 vCPUs (Intel Xeon)."]}}